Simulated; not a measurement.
{"formula": "Sr4SbAsO", "space_group": "I4mm", "property": "second-order optical susceptibility", "method": {"name": "r²SCAN perturbation theory to third order, for the electrons at low frequency with the ions held, on the structure from r²SCAN+rVV10", "program": "The DFT code, with our own scripts for the figures over directions", "known_error": "In our tests on CdTe, ZnGeP₂, GaAs and ZnO, whose gaps in r²SCAN are under 1.5 eV, the largest entries were 1.2, 1.2, 1.35 and 3.2 times those measured with infrared light (ZnO's by Zu et al., arXiv:2304.14532), and a smaller entry was far rougher."}, "notes": ["The response has local fields but no excitons, and keeps r²SCAN's own gap, which is about 1.5 eV on its k-mesh, though a mesh can miss the band edges.", "d is half of χ⁽²⁾, in Voigt's notation with x, y and z along a, b and c. Symmetry, and Kleinman's at low frequency, gives the entries that aren't listed, and all change sign in the inverted crystal.", "A powder's d is Kurtz and Perry's root mean square over orientations, which ignores phase matching. The largest d is a size, without its sign.", "Miller's ratio is the powder's d over the cube of the mean linear susceptibility.", "The values leave out spin–orbit coupling.", "The remaining notes are on the crystal's structure and ground state.", "The gap in r²SCAN+rVV10 is typically 20 to 30% too narrow, by our tests.", "With spin–orbit coupling a gap in r²SCAN+rVV10 is usually too narrow, so it needn't be nearer the real one than the gap without."], "structure": {"cell": {"a": 4.871, "c": 17.063}, "sites": [["Sr", "2a", 0, 0, 0], ["Sr", "2a", 0, 0, 0.3498], ["Sr", "4b", 0, 0.5, 0.1608], ["Sb", "2a", 0, 0, 0.8039], ["As", "2a", 0, 0, 0.5317], ["O", "2a", 0, 0, 0.1465]], "relaxed_in": "r²SCAN+rVV10", "starting_structure": "a calculated one, made by putting other elements into a structure from the Materials Project or the Crystallography Open Database and relaxing it with the learned potential PET-OMat"}, "values": {"powder_d_pm_per_V": 4.85, "largest_d_with_pump_and_harmonic_polarised_alike_pm_per_V": 6.2, "light_polarised_for_that_d": "along c", "d_pm_per_V": {"d33": 6.2, "d31": -5.02}, "refractive_indices_for_light_polarised": {"across c": 2.647, "along c": 2.582}, "miller_ratio_pm_per_V": 0.024}, "ground_state": {"method": "r²SCAN+rVV10", "program": "dft", "energy_above_hull_meV_per_atom": 0, "magnetic_order": "none"}, "run_times": {"this_property": ["r²SCAN DFPT Raman tensors and χ⁽²⁾ with their ground state (7 atoms, 5×5×5 k-mesh, 13×13×13 k-mesh for the density and further k-points of its own for the field's response): 3.7 min on 16 vCPUs (AMD EPYC)."]}}